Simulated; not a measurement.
{"formula": "BiCdS2Br", "space_group": "C2/m", "property": "point defect", "of": {"defect": "Cd vacancy", "site": ["Cd", "2a", 0, 0, 0]}, "method": {"name": "DD-RSH-CAM supercell at one k-point, with the atoms held where r²SCAN left them after a search in PBEsol, and corrected for its size", "program": "VASP 6.6.1, with our DFT code for the band gap and the permittivities, and pydefect 0.10.1 for the correction"}, "notes": ["At a charge of 0 or above, the vacancy's holes can bond the anions around it in many ways. So further starting structures brought those anions together, or moved one towards the empty site. The most promising new structures, if any, were also relaxed in r²SCAN, and count where it finds them clearly lower. A still lower one isn't ruled out.", "The remaining notes are on the crystal's structure and ground state.", "Without spin–orbit coupling, the gap in r²SCAN of a compound of Pb, Bi or Po can be far wider than the real one, as it is in PbTe and Bi₂Te₃.", "With spin–orbit coupling a gap in r²SCAN is usually too narrow, so it needn't be nearer the real one than the gap without."], "caution": "Some of these results are doubtful; see the notes after them.", "values": {"host_band_gap_eV": 2.87, "stable_charges": [4, 2, -2], "further_charges_may_be_stable": true, "transition_levels": [{"charges": "+4/+2", "above_valence_band_eV": 0.72, "below_conduction_band_eV": 2.15}, {"charges": "+2/-2", "above_valence_band_eV": 1.18, "below_conduction_band_eV": 1.68}]}, "structure": {"cell": {"a": 13.073, "b": 4.03, "c": 9.656, "beta": 91.58}, "sites": [["Bi", "4i", 0.283, 0, 0.1941], ["Cd", "2a", 0, 0, 0], ["Cd", "2c", 0, 0, 0.5], ["S", "4i", 0.0812, 0, 0.7564], ["S", "4i", 0.3563, 0, 0.9464], ["Br", "4i", 0.3625, 0, 0.57]], "relaxed_in": "r²SCAN", "starting_structure": "a measured one from the Crystallography Open Database"}, "ground_state": {"method": "r²SCAN", "program": "our DFT code", "energy_above_hull_meV_per_atom": 0, "magnetic_order": "none"}, "notes_on_the_results": {"notes": ["Charges from +4 to −2 were calculated, in a supercell of 50 atoms whose images lie 9.7 Å apart. There, at one mean-value k-point, away from Γ, VASP relaxed 40 defect structures with PBEsol, and then, with r²SCAN, the best at each charge that the defect held. A relaxation stops, often at its first step in the second functional, once it is predicted to gain under 4 meV more in the first or 8 meV in the second, and that gain is counted. One that runs out of steps may have up to 50 meV left. The size correction (after Kumagai and Oba) uses a static permittivity of 15 to 53 by axis. Of two sites it is on the one that is lowest at a charge of −2, by 0.10 eV in PBEsol. Its other charges were started only there, and on another site its levels may differ.", "VASP then ran DD-RSH-CAM on eight of the defect's structures and on the perfect cell, with the atoms held. Those are the states that were stable in r²SCAN or might become so, and the hybrid hasn't tested any other charge. The valence-band top is the perfect cell's highest level, moved by r²SCAN's step from its k-point to the true top, and the gap of 2.9 eV is DD-RSH-CAM's by our DFT code. These values leave out spin–orbit coupling, which narrows the ground state's gap by 0.43 eV. DD-RSH-CAM's share of exact exchange falls from 100% at short range to 14% at long range, which is the inverse of the crystal's electronic permittivity, and is half way between at 0.4 Å.", "As the Fermi level rises through the gap, the defect's charge goes from +4 to +2, then −2. (+4/+2) lies 0.72 eV above the valence-band top and 2.15 eV below the conduction-band bottom. It takes more than one electron at once, but there the charge +3 lies 0.07 eV higher, so near that a negative U isn't shown. (+2/−2) lies 1.18 eV above the valence-band top and 1.68 eV below the conduction-band bottom. It takes more than one electron at once (negative U), and there the charge +1 lies 0.74 eV higher, 0 lies 0.02 eV higher and −1 lies 0.68 eV higher.", "Counting from the valence-band top, the study from r²SCAN's energies, in HSE06's gap of 2.6 eV, has (+4/+2) at 0.51 eV; (+2/−2) at 0.93 eV. That puts (+4/+2) 2.07 eV and (+2/−2) 1.65 eV below HSE06's conduction-band bottom.", "At a charge of −2, its 6 nearest S (at first 2.61 to 2.79 Å away) move about 0.05 Å outwards. At a charge of +2, one S atom nearby moves 2.5 Å, into the empty site, and then has 2 S at 2.05 to 2.12 Å. At a charge of +4, one S atom nearby moves 3.3 Å, into the empty site, and then has 3 S at 2.04 to 2.12 Å.", "At a charge of +3, DD-RSH-CAM leaves a force of 0.9 eV/Å, net of any in the perfect cell, on an atom of a localised state that misses being stable by 0.07 eV, so that state might gain up to some tenths of an eV by relaxing.", "At a charge of +4 it has in effect become S on Cd's site beside a vacancy of S. No barrier to that change was calculated, so a plain vacancy may persist, with other levels. Only the nearest neighbours are listed, so longer bonds may be left out."], "on_the_method": {"known_error": "This sort of defect wasn't checked systematically, but donors' levels deeper than 0.1 eV were 0.4 eV from measured ones on average, and anion vacancies' 0.2 eV."}}, "run_times": {"this_property": ["Our DFT code, r²SCAN DFPT permittivity and Born charges with their ground state (10 atoms, 60 k-points, further k-points of its own for the field's response): 37 s on 16 vCPUs (AMD EPYC).", "Our DFT code, RPA@r²SCAN dielectric matrix at one q-point with its ground state (10 atoms, 3 k-points, 1,061 empty bands, 150 eV screening cutoff): 30 s on 16 vCPUs (Intel Xeon).", "Our DFT code, DD-RSH-CAM single point (10 atoms, 48 k-points): 93 s on 16 vCPUs (Intel Xeon).", "Our DFT code, DD-RSH-CAM's screened stand-in single point with band energies (10 atoms, 48 k-points, bands at 1 k-point): 1.7 min on 16 vCPUs (Intel Xeon).", "Our DFT code, r²SCAN single point, 2 runs (10 atoms): 8 s (40 k-points) and 15 s (162 k-points) on 4 vCPUs (AMD EPYC).", "Our DFT code, HSE06 single point with band energies (10 atoms, 48 k-points, bands at 1 k-point): 42 s on 16 vCPUs (AMD EPYC).", "Our DFT code, r²SCAN single point with band energies (10 atoms, 96 k-points, bands at 4 k-points): 19 s on 4 vCPUs (Intel Xeon).", "Our DFT code, r²SCAN DFPT Γ-point phonons, permittivity and Born charges with their ground state (10 atoms, 60 k-points, further k-points of its own for the field's response): 53 s on 16 vCPUs (AMD EPYC).", "pydefect, finite-size charge corrections, 50 runs: 2 to 5 s each on 4 vCPUs, summing to 2.3 min.", "Its runs, timed or not, include those on the perfect crystal, and the semilocal search for the defect's structures."]}}